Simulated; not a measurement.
{"formula": "SnS", "space_group": "Cmcm", "property": "point defect", "of": {"defect": "interstitial Sn"}, "method": {"name": "DD-RSH-CAM supercell at one k-point, with the atoms held where r²SCAN+rVV10 left them after a search in PBEsol, and corrected for its size", "program": "VASP 6.6.1, with our DFT code for the band gap and the permittivities, and pydefect 0.10.1 for the correction", "known_error": "This sort of defect wasn't checked systematically, but donors' levels deeper than 0.1 eV were 0.4 eV from measured ones on average, and anion vacancies' 0.2 eV."}, "notes": ["Only the nearest neighbours are listed, so longer bonds may be left out.", "A shallow level's depth isn't the hybrid's own, since the model takes its mass and permittivity from the study in r²SCAN.", "The remaining notes are on the crystal's structure and ground state.", "A real form can lie above another if it is made at high pressure or temperature. DFT can also misrank two forms, as r²SCAN puts rutile above anatase, and hcp Co above bcc."], "caution": "Some of these results are doubtful; see the notes after them.", "structure": {"cell": {"a": 4.062, "b": 11.565, "c": 4.063}, "sites": [["Sn", "4c", 0, 0.1251, 0.25], ["S", "4c", 0, 0.3476, 0.25]], "relaxed_in": "r²SCAN+rVV10", "starting_structure": "a calculated one from the Materials Project"}, "values": {"host_band_gap_eV": 0.42, "stable_charges": [2, 1, 0], "further_charges_may_be_stable": true, "transition_levels": [{"charges": "+2/+1", "above_valence_band_eV": 0.42, "below_conduction_band_eV": 0.0, "kind": "shallow donor"}, {"charges": "+1/0", "above_valence_band_eV": 0.42, "below_conduction_band_eV": 0.0, "kind": "shallow donor"}]}, "ground_state": {"method": "r²SCAN+rVV10", "program": "our DFT code", "energy_above_hull_meV_per_atom": 23, "magnetic_order": "none"}, "notes_on_the_results": {"notes": ["By its imaginary polar vibration the perfect crystal would distort at 0 K, and these numbers are for the undistorted form.", "Charges from +4 to 0 were calculated, in a supercell of 48 atoms whose images lie 11.6 Å apart. There, at one mean-value k-point, away from Γ, VASP relaxed 22 defect structures with PBEsol, and then, with r²SCAN+rVV10, the best at each charge that the defect held. A relaxation stops, often at its first step in the second functional, once it is predicted to gain under 4 meV more in the first or 8 meV in the second, and that gain is counted. One that runs out of steps may have up to 50 meV left. The size correction (after Kumagai and Oba) uses a static permittivity taken as 20 to over 200 by axis. In our DFT code's perturbation theory with r²SCAN a polar vibration is imaginary, at 97i cm⁻¹, so the crystal has no static permittivity of its own, and that vibration is taken as real and very soft.", "VASP then ran DD-RSH-CAM on three of the defect's structures and on the perfect cell, with the atoms held. Those are the states that were stable in r²SCAN or might become so, and the hybrid hasn't tested any other charge. The valence-band top is the perfect cell's highest level, moved by r²SCAN's step from its k-point to the true top, and the gap of 0.4 eV is DD-RSH-CAM's by our DFT code. These values leave out spin–orbit coupling, which narrows the ground state's gap by 0.02 eV. DD-RSH-CAM's share of exact exchange falls from 100% at short range to 6% at long range, which is the inverse of the crystal's electronic permittivity, and is half way between at 0.4 Å.", "As the Fermi level rises through the gap, the defect's charge goes from +2 to +1, then 0. (+2/+1) is shallow: no deeper state of its electron was found, and a hydrogen-like model with a calculated band mass of 0.22 free-electron masses binds it by under 0.01 eV. (+1/0) is shallow: no deeper state of its electron was found, and a hydrogen-like model with a calculated band mass of 0.22 free-electron masses binds it by under 0.01 eV. No negative state was found to be stable in the gap.", "Counting from the valence-band top, the study from r²SCAN+rVV10's energies, in HSE06's gap of 0.6 eV, has (+2/+1) shallow, under 0.01 eV from the conduction-band bottom by a hydrogen-like model; (+1/0) shallow, under 0.01 eV from the conduction-band bottom by a hydrogen-like model.", "At a charge of +2, it has 3 S at 2.64 to 2.72 Å and 2 Sn at 2.79 to 3.05 Å, and one Sn atom has moved 1.1 Å away from it.", "In DD-RSH-CAM some of the charge is in a band at a charge of +1, so that state is left out.", "No run was made at a negative charge, since the search stops where PBEsol shows no level of the defect's own for more electrons, so such a state isn't ruled out.", "These further numbers aren't settled. A state at a charge of +1 isn't counted, since some of the charge is in a band. If it is counted, then by DD-RSH-CAM's own states, at +2, +1 and 0, (+2/+1) lies 0.47 eV inside the conduction band. The energy of so spread an electron depends on the cell. At its one k-point, the perfect crystal's lowest empty level lies 0.75 eV above the conduction-band bottom, and the electron gains up to 0.11 eV by exchange with itself.", "The remaining notes are on the crystal's structure and ground state.", "The crystal lies 23 meV per atom above another structure of this formula, a measured one (COD 8104281) in space group Pnma.", "In r²SCAN+rVV10, a gap as narrow as this crystal's is often half the real one, or less."]}, "run_times": {"this_property": ["Our DFT code, r²SCAN DFPT permittivity and Born charges with their ground state (4 atoms, 240 k-points, 750-point k-mesh for the density and further k-points of its own for the field's response): 65 s on 4 vCPUs (AMD EPYC).", "Our DFT code, RPA@r²SCAN dielectric matrix at one q-point with its ground state (4 atoms, 6 k-points, 857 empty bands, 150 eV screening cutoff): 9 s on 4 vCPUs (AMD EPYC).", "Our DFT code, DD-RSH-CAM single point (4 atoms, 300 k-points): 44 s on 16 vCPUs (AMD EPYC).", "Our DFT code, DD-RSH-CAM's screened stand-in single point with band energies, 3 runs (4 atoms, 300 k-points): from 86 s (bands at 6 k-points) to 90 s (bands at 7 k-points) on 16 vCPUs (AMD EPYC), summing to 4.4 min.", "Our DFT code, r²SCAN single point, 2 runs (4 atoms): 3 s (120 k-points) and 7 s (400 k-points) on 4 vCPUs (AMD EPYC).", "Our DFT code, r²SCAN single point with band energies, 5 runs (4 atoms): from 5 s (240 k-points, bands at 10 k-points) to 8 s (240 k-points, bands at 239 k-points) on 4 vCPUs (AMD EPYC), summing to 30 s.", "Our DFT code, HSE06 single point with band energies (4 atoms, 300 k-points, bands at 5 k-points): 54 s on 16 vCPUs (Intel Xeon).", "Our DFT code, r²SCAN DFPT Γ-point phonons, permittivity and Born charges with their ground state (4 atoms, 240 k-points, 750-point k-mesh for the density and further k-points of its own for the field's response): 36 s on 16 vCPUs (AMD EPYC).", "pydefect, finite-size charge corrections, 22 runs: 2 to 3 s each on 4 vCPUs (AMD EPYC), summing to 60 s.", "Its runs, timed or not, include those on the perfect crystal, and the semilocal search for the defect's structures."]}}